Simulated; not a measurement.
{"formula": "LuBiO3", "space_group": "Pnma", "property": "point defect", "of": {"defect": "Pb on Bi's site"}, "method": {"name": "r²SCAN supercell at one k-point, searched from several starting structures in PBEsol, relaxed in VASP, given its energies by single points in our DFT code, corrected for its size, and set against HSE06's band edges", "program": "VASP 6.6.1 for the supercells' structures, with our DFT code for their energies, our DFT code for the band edges and the permittivity, and pydefect 0.10.1 for the correction", "known_error": "Twenty-four acceptors' levels were 0.26 eV from measured ones on average, and mostly too deep, and localised holes were up to 0.8 eV too deep; formation energies were 0.5 eV off for Schottky and Frenkel pairs, nearly all in halides, and a like calculation of neutral oxygen vacancies was 0.8 eV off. All those tests but the oxygen vacancies' had VASP's energies for the supercells, and not our DFT code's. The cells weren't relaxed again in our DFT code, which would usually change the energies only slightly."}, "notes": ["Charges from +1 to −1 were calculated, in a supercell of 80 atoms whose images lie 11.4 Å apart. There, at one mean-value k-point, away from Γ, VASP relaxed nine defect structures with PBEsol, and then, with r²SCAN, the best at each charge that the defect held. A relaxation stops, often at its first step in the second functional, once it is predicted to gain under 4 meV more in the first or 8 meV in the second, and that gain is counted. One that runs out of steps may have up to 50 meV left. The size correction (after Kumagai and Oba) uses a static permittivity of 25 to 45 by axis.", "Spin–orbit coupling is left out, and could move a level in the 6p shell of Pb by half an eV or more, though hardly one in its 6s shell.", "The remaining notes are on the crystal's structure and ground state.", "With spin–orbit coupling a gap in r²SCAN is usually too narrow, so it needn't be nearer the real one than the gap without."], "caution": "Some of these results are doubtful; see the notes after them.", "values": {"host_band_gap_eV": 3.96, "stable_charges": [1, 0, -1], "transition_levels": [{"charges": "+1/0", "above_valence_band_eV": 0.87, "below_conduction_band_eV": 3.09}, {"charges": "0/-1", "above_valence_band_eV": 0.95, "below_conduction_band_eV": 3.01, "kind": "hole localised at the defect"}], "formation_energy_with_fermi_level_at_valence_band_top_eV": {"+1": -0.07, "0": 0.8, "-1": 1.75}, "formation_energy_with_fermi_level_in_mid_gap_eV": -0.23, "growth_for_these_energies": {"favours_the_defect": "most", "chemical_potentials_from_elements_at_0_K_eV": {"Pb": -1.4, "Bi": -1.56}, "in_equilibrium_with": ["the phases into which the crystal would decompose, in its place", "O₂ gas at 1000 K and 1 bar", "solid Bi₂O₃ from the Materials Project", "solid PbO from the Materials Project"]}, "unpaired_electrons": {"+1": 0, "0": 1, "-1": 0}}, "structure": {"cell": {"a": 6.122, "b": 8.282, "c": 5.683}, "sites": [["Lu", "4a", 0, 0, 0], ["Bi", "4c", 0.0333, 0.25, 0.4878], ["O", "4c", 0.4538, 0.25, 0.639], ["O", "8d", 0.1828, 0.5635, 0.669]], "relaxed_in": "r²SCAN", "starting_structure": "a calculated one from the Open Quantum Materials Database"}, "ground_state": {"method": "r²SCAN", "program": "our DFT code", "energy_above_hull_meV_per_atom": 36, "magnetic_order": "none"}, "notes_on_the_results": {"notes": ["Aligned by the mean electrostatic potential, HSE06's valence-band top lies 0.46 eV below r²SCAN's, and its conduction-band bottom 0.17 eV above r²SCAN's, whose gap is 3.33 eV with the supercell's settings. These values leave out spin–orbit coupling, which narrows the ground state's gap by 0.46 eV. Unless it is said below, a deep level stays put while those edges move, so its depth changes by that edge's shift.", "The formation energies and levels are from single points in our DFT code with r²SCAN, at the same k-point, on the structures that VASP relaxed: the perfect cell's and the defect's at charges of +1, 0 and −1, and also as the trapped hole distorts it. The elements' energies are our DFT code's too, as the chemical potentials are. The structures, the spins, the orbitals that decide which states count and the relaxation that follows a capture are VASP's. So are r²SCAN's own gap and band edges above.", "At the level (0/−1) the hole is localised on and around one Pb (one with 3 O neighbours). Its energy is taken from the orbital that it empties, in the distorted cell with that orbital filled, since r²SCAN would spread it out, and moves with the valence-band top from r²SCAN to HSE06. In our tests holes that spread this far over their neighbours came out 0.2 to 0.3 eV too deep in a cell of the usual size.", "At a charge of −1, it has 4 O at 2.33 to 2.77 Å, where Bi had 4 O at 2.18 to 2.71 Å. At a charge of +1, it has 6 O at 2.17 to 2.48 Å, where Bi had 3 O at 2.18 to 2.22 Å. At a charge of 0 the defect has the localised hole. 31% of its orbital is on one Pb, with 47% in all on four O nearby. The Pb's 3 bonds to O, of 2.33 to 2.37 Å, shorten by between 0.10 and 0.14 Å.", "These energies put the crystal 36 meV per atom above its competing phases of other formulas, so it is taken as level with them, which narrows the chemical potentials' range or fixes them.", "The following capture's numbers are only for information, and aren't settled, since the carrier is loosely trapped, and in GaN such a one's emission came out 0.8 eV too low. At a charge of 0 the defect can capture an electron from the conduction-band bottom, which frees 3.01 eV. The atoms then move, by 2.1 amu^½ Å in mass-weighted distance, and give 0.82 eV to phonons, so the emission peaks at 2.19 eV. Of that relaxation, 0.29 eV is the correction for the cell's size, mostly for the ions' polarisation beyond it. The motion and its forces are only those within the cell. By the forces that set off that motion, the phonons' mean energy is 57 meV, and so the Huang–Rhys factor is 15. That makes the band 0.51 eV wide at half its height in the cold, and 0.57 eV at 300 K. The two states' parabolas cross 1.5 eV up, which is the classical barrier to capture without light. Any error in HSE06's gap passes into these energies.", "Whether the perfect crystal traps a hole as deeply isn't known.", "O₂ is taken as no richer than at 1000 K and 1 bar, and all else is at 0 K. With the Fermi level less than 0.07 eV above the valence-band top, or less than 2.21 eV below the conduction-band bottom, its energy is below zero, so it would form until it had pushed the Fermi level back.", "The charge 0 is stable by only 0.04 eV, which is within this method's error, so it may not be stable at all. Only the nearest neighbours are listed, so longer bonds may be left out. In such a compound of Bi, HSE06's gap may be too wide as well as too narrow, and the levels' depths err with it. The edges' error also passes into the formation energies of charged states, and of those with a shallow or localised carrier.", "Another form of this crystal is 5 meV per atom lower, so this one may be unstable to a distortion that this supercell can't hold.", "The remaining notes are on the crystal's structure and ground state.", "Without spin–orbit coupling, a wide gap in r²SCAN of an oxide of Bi is typically within about 10% of the measured edge of absorption."]}, "run_times": {"this_property": ["Our DFT code, r²SCAN single point (20 atoms, 36 k-points): 10 s on 4 vCPUs (AMD EPYC).", "Our DFT code, HSE06 single point with band energies (20 atoms, 24 k-points, bands at 3 k-points): 95 s on 16 vCPUs (AMD EPYC).", "Our DFT code, r²SCAN single point with band energies (20 atoms, 64 k-points, bands at 4 k-points): 17 s on 4 vCPUs (AMD EPYC).", "Our DFT code, r²SCAN DFPT Γ-point phonons, permittivity and Born charges with their ground state (20 atoms, 36 k-points, further k-points of its own for the field's response): 74 s on 16 vCPUs (AMD EPYC).", "pydefect, finite-size charge corrections, 15 runs: 2 to 3 s each on 4 vCPUs (AMD EPYC), summing to 34 s.", "Our DFT code, r²SCAN single point, 5 runs (80 atoms, 1 k-point): from 29 s to 2.8 min (spin-polarised) on 4 vCPUs (Intel Xeon), summing to 6.8 min.", "Our DFT code, r²SCAN single point with band energies (20 atoms, 64 k-points, bands at 14 k-points): 63 s on 4 vCPUs (Intel Xeon).", "Its runs, timed or not, include those on the perfect crystal, and any on an element, but not those behind its hull of competing phases."]}}